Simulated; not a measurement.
{"formula": "CsPF6", "space_group": "R-3m", "property": "Bader charges", "method": {"name": "r²SCAN, with Bader's analysis of the density", "program": "our DFT code", "known_error": "In our tests on over 100 crystals, our DFT code's and VASP's mean charges of an element differed by 0.01 e in the median, and by about 0.3 e at most, in perchlorates, where our DFT code's match a calculation with all the electrons."}, "notes": ["A Bader charge is not an oxidation state: in a salt it's usually smaller, and in an alloy it also counts how the atoms share the space.", "Our own script averages the atoms' charges, and gives any maximum of the density on a bond between two like atoms of a non-metal or metalloid to those atoms.", "The remaining notes are on the crystal's structure and ground state.", "The gap of a halide in r²SCAN is typically 25 to 35% too narrow, by our tests."], "values": {"mean_charges_e": {"Cs": 0.97, "P": 4.0, "F": -0.83}, "mean_basin_volumes_Å3": {"Cs": 36.2, "P": 2.1, "F": 15.4}}, "structure": {"cell": {"a": 5.619, "c": 14.787}, "sites": [["Cs", "3a", 0, 0, 0], ["P", "3b", 0, 0, 0.5], ["F", "18h", 0.1359, 0.8641, 0.4369]], "relaxed_in": "r²SCAN", "starting_structure": "a calculated one from the Materials Project"}, "ground_state": {"method": "r²SCAN", "program": "our DFT code", "energy_above_hull_meV_per_atom": 0, "magnetic_order": "none"}, "notes_on_the_results": {"notes": ["The basins leave out 3% of the cell, where the density is under 0.001 electrons per bohr³."]}, "run_times": {"this_property": ["Our DFT code, r²SCAN single point with Bader charges (8 atoms, 7×7×7 k-mesh): 27 s on 4 vCPUs (Intel Xeon)."]}}